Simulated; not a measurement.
{"formula": "Pd8GaAl2", "space_group": "Immm", "property": "electric field gradients and quadrupole couplings", "method": {"name": "r²SCAN", "program": "our DFT code", "known_error": "In our tests on 74 crystals, 83 quadrupole couplings of various elements lay typically 10% from the measured ones, and within 25% four times in five, though small ones can be far off."}, "notes": ["The gradients are for atoms at rest. Vzz is the tensor's principal value of largest size. A coupling is the size of eQVzz/h, for the isotope's tabulated quadrupole moment Q (Stone, IAEA, INDC(NDS)-0833, 2021). A site's number counts its element's sites in the structure's order."], "caution": "Some of these results are doubtful; see the notes after them.", "values": {"sites": {"Pd1": {"Vzz_1e21_V_per_m2": -0.69, "asymmetry": 0.83, "isotope": "105Pd", "quadrupole_coupling_size_MHz": 11.0, "highest_NQR_line_MHz": 2.99}, "Pd2": {"Vzz_1e21_V_per_m2": -4.74, "asymmetry": 0.44, "isotope": "105Pd", "quadrupole_coupling_size_MHz": 75.6, "highest_NQR_line_MHz": 21.9}, "Pd3": {"Vzz_1e21_V_per_m2": 4.21, "asymmetry": 0.71, "isotope": "105Pd", "quadrupole_coupling_size_MHz": 67.1, "highest_NQR_line_MHz": 18.6}, "Ga": {"Vzz_1e21_V_per_m2": 1.89, "asymmetry": 0.26, "isotope": "69Ga", "quadrupole_coupling_size_MHz": 7.82, "highest_NQR_line_MHz": 3.95}, "Al": {"Vzz_1e21_V_per_m2": 0.36, "asymmetry": 0.09, "Vzz_axis": "along c", "isotope": "27Al", "quadrupole_coupling_size_MHz": 1.28, "highest_NQR_line_MHz": 0.383}}}, "structure": {"cell": {"a": 4.093, "b": 6.946, "c": 11.492}, "sites": [["Pd", "4g", 0, 0.3109, 0], ["Pd", "4i", 0, 0, 0.1415], ["Pd", "8l", 0, 0.2208, 0.3405], ["Ga", "2b", 0, 0.5, 0.5], ["Al", "4j", 0.5, 0, 0.3059]], "relaxed_in": "r²SCAN", "starting_structure": "a calculated one from the Alexandria database"}, "ground_state": {"method": "r²SCAN", "program": "our DFT code", "energy_above_hull_meV_per_atom": 42, "magnetic_order": "none"}, "notes_on_the_results": {"notes": ["By Löwdin's projections, Al's p orbital along the axis of Vzz holds 0.69 electrons, and the two across it 0.72 each on average. These counts move charge from anions to cations, so they compare only between sites with like neighbours, and to about 0.03 electron. In our tests an imbalance of under 0.2 electron followed the gradient poorly.", "The gradient at Pd1, Pd2 and Pd3 is what is left of large parts that cancel. In our repeats of gradients over 0.3 × 10²¹ V/m² that passed our other checks, our DFT code's and VASP's sizes differed by over a quarter at 3 of 36 sites of Pd and 12 of 55 of Pt.", "At Pd1, Pd2, Pd3 and Ga, a coarser mesh of k-points may change the gradient by up to a quarter, or by 0.04 × 10²¹ V/m² where it is small.", "Where the asymmetry is near 1, Vzz's sign and axis say little."]}, "run_times": {"this_property": ["Our DFT code, r²SCAN single point with electric field gradients (11 atoms, 1,152 k-points): 9 s on 16 vCPUs (AMD EPYC).", "Our DFT code, r²SCAN single point with electric field gradients (11 atoms, 540 k-points): 19 s on 4 vCPUs (AMD EPYC).", "Our DFT code, r²SCAN single point (11 atoms, 540 k-points): 58 s on 4 vCPUs (Intel Xeon).", "Together these used 7.5 vCPU-minutes."]}}